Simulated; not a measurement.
{"formula": "Sb2O3", "space_group": "Pccn", "property": "point defect", "of": {"defect": "interstitial O"}, "method": {"name": "DD-RSH-CAM supercell at one k-point, with the atoms held where r²SCAN left them after a search in PBEsol, and corrected for its size", "program": "VASP 6.6.1, with our DFT code for the band gap and the permittivities, and pydefect 0.10.1 for the correction"}, "notes": ["VASP then ran DD-RSH-CAM on four of the defect's structures and on the perfect cell, with the atoms held. Those are the states that were stable in r²SCAN or might become so, and the hybrid hasn't tested any other charge. The valence-band top is the perfect cell's highest level, moved by r²SCAN's step from its k-point to the true top, and the gap of 3.9 eV is DD-RSH-CAM's by our DFT code. These values leave out spin–orbit coupling, which hardly changes the ground state's gap. DD-RSH-CAM's share of exact exchange falls from 100% at short range to 21% at long range, which is the inverse of the crystal's electronic permittivity, and is half way between at 0.4 Å.", "Only its likeliest places were calculated, so a lower one may have been missed. Only the nearest neighbours are listed, so longer bonds may be left out.", "In our tests on nine oxides of Zn, Cd or main-group metals, DD-RSH-CAM's gap was always wider than the measured one, by 0.7 eV on average. So this gap may be too wide, and levels may lie nearer one edge or both than is given.", "The remaining notes are on the crystal's structure and ground state.", "The gap in r²SCAN is typically 20 to 30% too narrow, by our tests."], "caution": "Some of these results are doubtful; see the notes after them.", "values": {"host_band_gap_eV": 3.85, "stable_charges": [0, -2], "further_charges_may_be_stable": true, "transition_levels": [{"charges": "0/-2", "above_valence_band_eV": 2.09, "below_conduction_band_eV": 1.76}]}, "structure": {"cell": {"a": 5.029, "b": 12.519, "c": 5.438}, "sites": [["Sb", "8e", 0.0465, 0.1274, 0.1786], ["O", "4c", 0.25, 0.25, 0.0247], ["O", "8e", 0.152, 0.0592, 0.8567]], "relaxed_in": "r²SCAN", "starting_structure": "a measured one from the Crystallography Open Database"}, "ground_state": {"method": "r²SCAN", "program": "our DFT code", "energy_above_hull_meV_per_atom": 0, "magnetic_order": "none"}, "notes_on_the_results": {"notes": ["Charges from 0 to −2 were calculated, in a supercell of 80 atoms whose images lie 10.9 Å apart. There, at one mean-value k-point, away from Γ, VASP relaxed eleven defect structures with PBEsol, and then, with r²SCAN, the best at each charge that the defect held. A relaxation stops, often at its first step in the second functional, once it is predicted to gain under 4 meV more in the first or 8 meV in the second, and that gain is counted. One that runs out of steps may have up to 50 meV left. The size correction (after Kumagai and Oba) uses a static permittivity taken as 13 to over 200 by axis. In our DFT code's perturbation theory with r²SCAN a polar vibration is too near zero in frequency to fix the permittivity, and that vibration is taken as real and very soft.", "As the Fermi level rises through the gap, the defect's charge goes from 0 to −2. (0/−2) lies 2.09 eV above the valence-band top and 1.76 eV below the conduction-band bottom. It takes more than one electron at once (negative U), and there the charge −1 lies 0.12 eV higher. No positive state was found to be stable in the gap.", "Counting from the valence-band top, the study from r²SCAN's energies, in HSE06's gap of 3.2 eV, has (0/−2) at 1.51 eV. That puts (0/−2) 1.68 eV below HSE06's conduction-band bottom.", "At a charge of −2, it has 2 Sb at 2.01 to 2.10 Å. At a charge of 0, it has 1 Sb at 1.85 Å.", "At a charge of −2, DD-RSH-CAM leaves a force of 2.0 eV/Å, net of any in the perfect cell, on an atom, so that state might gain up to some tenths of an eV by relaxing.", "No run was made at a positive charge, since the search stops where PBEsol shows no level of the defect's own for more holes, so such a state isn't ruled out.", "Another form of this crystal is 2 meV per atom lower, so this one may be unstable to a distortion that this supercell can't hold."], "on_the_method": {"known_error": "This sort of defect wasn't checked systematically, but donors' levels deeper than 0.1 eV were 0.4 eV from measured ones on average, and anion vacancies' 0.2 eV."}}, "run_times": {"this_property": ["Our DFT code, r²SCAN DFPT permittivity and Born charges with their ground state (20 atoms, 48 k-points, further k-points of its own for the field's response): 29 s on 16 vCPUs (AMD EPYC).", "Our DFT code, RPA@r²SCAN dielectric matrix at one q-point with its ground state (20 atoms, 4 k-points, 1,428 empty bands, 150 eV screening cutoff): 82 s on 16 vCPUs (AMD EPYC).", "Our DFT code, DD-RSH-CAM single point (20 atoms, 36 k-points): 1.9 min on 16 vCPUs (AMD EPYC).", "Our DFT code, r²SCAN single point, 2 runs (20 atoms): 15 s (36 k-points) and 28 s (120 k-points) on 4 vCPUs (AMD EPYC).", "Our DFT code, HSE06 single point (20 atoms, 36 k-points): 77 s on 16 vCPUs (AMD EPYC).", "Our DFT code, r²SCAN single point with band energies (20 atoms, 64 k-points, bands at 4 k-points): 23 s on 4 vCPUs (AMD EPYC).", "Our DFT code, r²SCAN DFPT Γ-point phonons, permittivity and Born charges with their ground state (20 atoms, 48 k-points, further k-points of its own for the field's response): 67 s on 16 vCPUs (AMD EPYC).", "Our DFT code, r²SCAN DFPT Γ-point phonons with their ground state (20 atoms, 160 k-points): 1.9 min on 16 vCPUs (AMD EPYC).", "pydefect, finite-size charge corrections, 16 runs: 3 to 12 s each on 4 vCPUs, summing to 69 s.", "Its runs, timed or not, include those on the perfect crystal, and the semilocal search for the defect's structures."]}}